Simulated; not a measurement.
{"material": "amorphous As₁₅Se₈₅", "nominal_atomic_percent": {"As": 15.0, "Se": 85.0}, "how_its_cells_were_made": "A learned potential (a NEP) cooled 6 melts of about 100 atoms (starting temperature 1200 K) at 0.7 K/ps, under 0.3 GPa, and another, PET-MAD, annealed them. VASP, in r²SCAN+rVV10 without spin, then relaxed each glass's atoms and volume at 0 K. The melts were cooled under a load, which was chosen to bring six trial glasses near their measured densities. So fast a quench leaves more disorder than a real glass has, and the composition may really crystallise or unmix.", "cells": 6, "density": {"method": "The volume that VASP's r²SCAN+rVV10 gave after the learned potential's quench.", "known_error": "It was about 4% under the measured density in 32 chalcogenide glasses and films.", "g_per_cm3": 4.25}, "thermal_conductivity": {"method": "Calculated by the harmonic theory of Allen and Feldman, in r²SCAN+rVV10 without spin, by our plane-wave PAW DFT code. That relaxed each cell's atoms again at its volume, to 0.003 eV/Å, and found its force constants by perturbation theory, at 300 eV and Γ. They were interpolated to 4×4×4 wavevectors, with the long-ranged forces of the Born charges. Those forces are left out in cell 5, where the filled and empty levels at that k-point, which may be a defect's, lie within 0.5 eV, and the levels there are smeared by 0.05 eV. A mode's diffusivity sums its couplings to the others by the heat flux, and we gave that sum's delta function a Gaussian's standard deviation of 0.34 to 0.37 meV, which is four spacings of the lower half of the modes. The modes have Bose–Einstein statistics, and the structure is frozen at every temperature. Anharmonicity, the long free paths of sound waves, any electrons' heat and a film's interfaces are left out.", "known_error": "It usually reads low, and it failed its check on changes. For about 35 chalcogenide glasses and films at room temperature, it gave a median of about 0.75 of the measured value, and 0.6 to 1.15 for eight in ten. Most bulk selenides read about 0.7, as did Ge₂Sb₂Te₅, the best-measured film, while one laboratory's films and two Te-rich glasses mostly read high. It followed the changes among bulk Ge–Ga–Se glasses, but among like tellurides it did worse than assuming none. Other temperatures are unchecked, and many such glasses soften or crystallise below 600 K.", "numerical_tests": "In tests on about ten chalcogenide cells, another k-point moved the value at 300 K by up to 4%, and the recommended 500 eV by about 1% at most. Leaving out the Born charges' forces lowered it by 2 to 6%. VASP's force constants, with our own sum, gave 7% more in one cell. Twice the atoms moved GeSe₂'s by −1 ± 3%.", "cautions": ["Some of these results are doubtful; see the notes after them."], "at_300_k_w_per_m_k": 0.134, "its_standard_error_over_the_cells": 0.004, "by_cell_at_300_k_w_per_m_k": {"1": 0.133, "2": 0.134, "3": 0.145, "4": 0.121, "5": 0.142, "6": 0.126}, "thermal_diffusivity_at_300_k_mm2_per_s": 0.104, "by_temperature_w_per_m_k": {"100 K": 0.123, "150 K": 0.129, "200 K": 0.131, "250 K": 0.133, "300 K": 0.134, "400 K": 0.134, "500 K": 0.135, "600 K": 0.135}, "notes_on_the_results": {"cautions": ["In cells 2 and 3, some interpolated modes away from Γ are imaginary, and are left out."]}}, "minimum_thermal_conductivity": {"method": "Cahill and Pohl's formula, for comparison, with the speeds of sound from Voigt's averages of VASP's r²SCAN+rVV10 elastic constants. For those a learned potential proposed how the ions follow a strain.", "known_error": "It reads high. For about 35 chalcogenides, the value at 300 K was a median 1.3 times the measured one, and 1.1 to 2.1 for eight in ten. Such cells' Young's moduli average about 14% under the measured ones, so the speeds are probably a little low.", "longitudinal_and_transverse_speeds_km_per_s": [1.98, 1.04], "at_300_k_w_per_m_k": 0.23, "at_high_temperature_w_per_m_k": 0.23}, "thermodynamics": {"method": "Our harmonic sums over the same r²SCAN+rVV10 modes of our DFT code, at constant volume.", "known_error": "They weren't checked against measurements. They leave out anharmonicity, expansion, the glass transition and the configurational entropy.", "heat_capacity_j_per_g_k": {"100 K": 0.229, "150 K": 0.268, "200 K": 0.287, "250 K": 0.298, "300 K": 0.304, "400 K": 0.31, "500 K": 0.313, "600 K": 0.314}, "vibrational_entropy_at_300_k_j_per_k_and_mole_of_atoms": 44.0, "zero_point_energy_mev_per_atom": 24.8}, "vibrations": {"method": "Our sums over the same harmonic r²SCAN+rVV10 modes and Allen–Feldman diffusivities of our DFT code, with the cells pooled. A participation ratio is 1 where all atoms share a mode's energy equally.", "known_error": "They weren't checked against measurements. In four cells of various glasses, VASP's wavenumbers agreed within about 5 cm⁻¹ (root mean square). So small a cell describes the lowest band poorly, and overstates a localised mode's participation ratio.", "columns": ["per cent of the modes", "their mean diffusivity in mm²/s", "per cent of the conductivity at 300 K", "their mean participation ratio at Γ", "per cent of the infrared intensity at Γ, by the Born charges of cells 1, 2, 3, 4 and 6"], "by_wavenumber_per_cm": {"0 to 20": [4.1, 0.367, 15.3, 0.46, 0.4], "20 to 40": [11.4, 0.238, 27.5, 0.5, 1.7], "40 to 60": [12.3, 0.17, 21.0, 0.47, 3.2], "60 to 80": [10.3, 0.125, 12.9, 0.43, 4.3], "80 to 100": [9.1, 0.096, 8.7, 0.39, 4.7], "100 to 120": [8.6, 0.068, 5.8, 0.33, 5.0], "120 to 140": [6.5, 0.037, 2.4, 0.22, 4.4], "140 to 160": [2.0, 0.011, 0.2, 0.11, 2.0], "160 to 180": [0.4, 0.009, 0.0, 0.04, 4.4], "180 to 200": [1.0, 0.004, 0.0, 0.04, 2.7], "200 to 220": [5.0, 0.017, 0.8, 0.12, 20.0], "220 to 240": [8.7, 0.024, 1.9, 0.17, 20.5], "240 to 260": [9.9, 0.023, 2.1, 0.2, 14.9], "260 to 280": [9.4, 0.017, 1.4, 0.15, 8.8], "280 to 300": [1.0, 0.008, 0.1, 0.07, 1.6], "300 to 320": [0.2, 0.001, 0.0, 0.02, 1.5]}}, "dielectric_response": {"method": "Perturbation theory in r²SCAN+rVV10 by our DFT code, on one shifted k-point, with the ions' part from the harmonic modes at Γ. One soft mode can dominate that part in a cell, so these are medians over cells 1, 2, 3, 4 and 6.", "known_error": "These weren't checked against measurements, and defect levels in a quenched cell's gap can inflate them. In 99 chalcogenide cells the electronic constant was a median 6% above that of a method in VASP, and the static one 9%. In cell 2, the program warned that the k-points may be too few for this response.", "electronic_dielectric_constant": 7.71, "static_dielectric_constant": 10.5, "mean_born_charges_e": {"As": 1.53, "Se": -0.26}}, "run_times": ["r²SCAN+rVV10 relaxation, perturbation theory with a field and Allen–Feldman sums in our DFT code, 5 runs (97 to 104 atoms): 1,042 to 2,815 s each on 16 vCPUs (AMD EPYC).", "r²SCAN+rVV10 relaxation, perturbation theory and Allen–Feldman sums in our DFT code (103 atoms): 1,109 s on 16 vCPUs (AMD EPYC)."]}